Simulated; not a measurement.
{"formula": "Sc3ZrSn2", "space_group": "Cmmm", "property": "optical response and colour of a metal", "method": {"name": "r²SCAN", "program": "dft", "known_error": "In our tests on 21 metals, its reflectance near 633 nm missed the measured one by 4 percentage points in the median, but by 19 to 28 in copper, TiN and AuAl₂, and in an earlier test by 38 in VN."}, "notes": ["The spectrum is that of independent particles, without local fields or spin–orbit coupling. The free electrons' damping isn't calculated, but taken as 0.1 eV. The transitions between bands are smeared by 0.1 eV, and their lifetimes, which would smooth peaks and dips, are left out.", "A reflectance is a flat surface's at normal incidence, and the colour is that of its mirror reflection in daylight. They and ε are means over polarisations. The film is free-standing and has that mean ε, and the sunlight is AM1.5G. The sphere is far smaller than the wavelength, and a value for a range is a mean over photon energy.", "These are the figures of the magnetic order that is given, and can change much with that order. The plasma energy and colour can be far off if the moments are false.", "The lowest plasmon is taken as the first energy at which ε₁ rises through zero with an ε₂ under 2, or under 5 if that zero is sharp. The strongest peak of energy loss can lie far higher. Over 8 eV ε₁ often grazes zero, so the plasmon can be many eV wide, and another zero could have counted. Its energy hasn't been tested against measurement.", "The remaining notes are on the crystal's structure and ground state.", "r²SCAN can give a metal moments that are too large, or that the real one lacks, and can choose the wrong order."], "values": {"unscreened_plasma_energy_of_free_electrons_eV": 2.63, "least_unscreened_plasma_energy_over_polarisations_eV": 1.99, "polarisation_of_plasmon_and_onset": "along c", "lowest_plasmon_eV": 14.64, "interband_onset_eV": null, "reflectance_percent": {"450 nm": 43, "550 nm": 47, "633 nm": 52, "650 nm": 52}, "permittivity_at_633_nm": {"ε1": 0.36, "ε2": 19}, "interband_ε2": {"0.5 eV": 39, "0.75 eV": 32, "1 eV": 32, "1.25 eV": 25, "1.5 eV": 22, "2 eV": 18, "3 eV": 13, "5 eV": 9.4}, "colour_CIELAB": {"L*": 75, "a*": 2, "b*": 5, "C*": 5}, "sunlight_absorbed_by_an_opaque_piece_percent": 48, "daylight_through_a_10_nm_film_percent": 29, "width_of_hyperbolic_range_eV": 0.0, "absorption_of_a_small_sphere_in_water_um2_per_um3": {"400 to 700 nm": 16, "700 to 1350 nm": 5.5}, "mean_interband_ε2_from_800_to_2500_nm": 30}, "structure": {"cell": {"a": 4.566, "b": 14.828, "c": 4.057}, "sites": [["Sc", "2a", 0, 0, 0], ["Sc", "4i", 0, 0.3257, 0], ["Zr", "2c", 0.5, 0, 0.5], ["Sn", "4j", 0, 0.1498, 0.5]], "relaxed_in": "r²SCAN", "starting_structure": "a calculated one from the Alexandria database"}, "ground_state": {"method": "r²SCAN", "program": "dft", "energy_above_hull_meV_per_atom": 97, "magnetic_order": "ferromagnetic"}, "notes_on_the_results": {"notes": ["The free electrons' plasma energy is 2.63 eV (2.7 along a, 2.0 along b and 3.1 along c). The plasmon is given for light polarised along c, where the crystal conducts best. That polarisation's ε₁ first rises through zero at 0.78 eV, but with an ε₂ of 27 that is too damped to count as a plasmon. The lowest zero that is sharp, or has little loss, is the plasmon at 14.64 eV.", "For light polarised along c, the ε₂ of the transitions between bands is already over 1 at 0.3 eV, the lowest energy that is looked at, so no onset is given. A clear window, in which it stays under 1 just above the plasmon, is looked for only where the plasmon lies under 5 eV.", "At 633 nm, by axis, ε is 1.4 + 22i along a, −1.2 + 20i along b and 0.95 + 14i along c. Depending on the polarisation, it reflects 54% along a, 55% along b and 47% along c, a contrast of 8 points.", "The absorption of a small sphere of it in water has no strong, clear peak between 0.5 and 5 eV, but rises to 54 μm² per μm³ by 5 eV. The sphere's plasmon needs ε₁ near −3.5 and a small ε₂.", "From 3.11 eV to 4.19 eV, ε₁ is negative for one polarisation and positive for another, and that is the widest of several such stretches. But to count as hyperbolic it has to be larger in size than ε₂ in both, and no such range is 0.05 eV wide. Within that stretch it comes nearest at 3.60 eV, where ε is 0.50 + 11i along a, −1.3 + 10i along b and 3.0 + 15i along c."]}, "run_times": {"this_property": ["r²SCAN single point with independent-particle optics (6 atoms, 768 k-points, 99 bands, k·p interpolation between the k-points, spin-polarised): 88 s on 16 vCPUs (Intel Xeon)."]}}